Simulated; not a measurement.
{"formula": "Ti5MnIr6", "space_group": "P2/m", "property": "orbital make-up of the electronic states", "method": {"name": "r²SCAN, with Löwdin's projections of the states", "program": "our DFT code", "known_error": "In our tests on 61 crystals, our DFT code and VASP agreed within 0.05 eV on a centre and 1 point on a share nine times in ten, but another choice of orbitals often changes a share by 10 to 60% of itself, and typically moves a centre by 0.1 eV, or by 0.3 for an early metal's d and 0.7 for a metal's p."}, "notes": ["Our DFT code projects the states on free atoms' orbitals, made orthogonal by Löwdin's method, and our own script averages over energy, so counts and shares are approximate.", "A shell's centre is the mean energy of the middle 80% of its filled states, over all its element's atoms, and its marks are the means around their 10% and 90% points. Its count includes its share of the bonds, so a formally empty shell has one too.", "Energies are from the Fermi level, and states are counted down to −12 eV, or −17 for Ti 3d. A shell may have gaps between its marks, so its centre is a mean and needn't be a level. Weight in a distant band can pull a mark far out, and the centre too.", "Densities of states are of both spins, and are converged to about 5%, except beside narrow peaks and in dips. Those at the Fermi level are averaged over about 0.1 eV, so beside a steep edge they take in its tail.", "The rest of the states lies in shells that aren't named, such as most elements' outer s, or in no orbital, as between the atoms. Most metals' empty p shells aren't projected on, so their neighbours' counts and shares take in part of that weight.", "These states are calculated without spin–orbit coupling, which would split Ir 5d.", "The remaining notes are on the crystal's structure and ground state.", "r²SCAN can give a metal moments that are too large, or that the real one lacks, and can choose the wrong order."], "structure": {"cell": {"a": 4.51, "b": 5.862, "c": 6.799, "beta": 100.19}, "sites": [["Ti", "1a", 0, 0, 0], ["Ti", "2m", 0.3121, 0, 0.6702], ["Ti", "2n", 0.3096, 0.5, 0.6783], ["Mn", "1b", 0, 0.5, 0], ["Ir", "2j", 0.5, 0.2485, 0], ["Ir", "4o", 0.1956, 0.2511, 0.3456]], "relaxed_in": "r²SCAN", "starting_structure": "a calculated one from the Alexandria database"}, "values": {"filled_shells": {"Ti 3d": {"electrons_per_atom": 2.8, "centre_eV": -3.02, "lower_mark_eV": -5.5, "upper_mark_eV": -0.5}, "Mn 3d": {"electrons_per_atom": 5.5, "centre_eV": -3.26, "lower_mark_eV": -5.2, "upper_mark_eV": -1.3}, "Ir 5d": {"electrons_per_atom": 8.0, "centre_eV": -3.62, "lower_mark_eV": -5.4, "upper_mark_eV": -1.7}}, "states_at_the_fermi_level_per_eV_per_atom": 0.65, "mean_states_per_eV_per_atom_in_ranges_from_the_fermi_level": {"−1.5 to 0 eV": 0.54, "−0.3 to 0 eV": 0.51, "0 to 0.3 eV": 0.68, "0 to 1.5 eV": 1.16}, "shares_at_the_fermi_level_percent": {"Ti 3d": 59, "Ir 5d": 22, "Mn 3d": 5, "the rest": 13}, "states_at_the_fermi_level_per_eV_per_atom_of_its_element": {"Ti 3d": 0.92, "Mn 3d": 0.41, "Ir 5d": 0.29}}, "ground_state": {"method": "r²SCAN", "program": "our DFT code", "energy_above_hull_meV_per_atom": 7, "magnetic_order": "antiferromagnetic"}, "notes_on_the_results": {"notes": ["Within 1.5 eV of the Fermi level the density of states, per eV and atom and averaged over about 0.1 eV, is highest (1.57) at the upper end of that range. Within 1.5 eV of the Fermi level it is lowest (0.43) at −0.40 eV."]}, "run_times": {"this_property": ["Our DFT code, r²SCAN single point with density of states (24 atoms, 150 k-points, 880-point k-mesh for the density of states, spin-polarised): 9.4 min on 16 vCPUs (AMD EPYC)."]}}